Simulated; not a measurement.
{"formula": "Sr2NF", "space_group": "Fd-3m", "property": "point defect", "of": {"defect": "C on N's site"}, "method": {"name": "r²SCAN supercell at one k-point, searched from several starting structures in PBEsol, relaxed in VASP, given its energies by single points in our DFT code, corrected for its size, and set against HSE06's band edges", "program": "VASP 6.6.1 for the supercells' structures, with our DFT code for their energies, our DFT code for the band edges and the permittivity, and pydefect 0.10.1 for the correction", "known_error": "Twenty-four acceptors' levels were 0.26 eV from measured ones on average, and mostly too deep; formation energies were 0.5 eV off for Schottky and Frenkel pairs, nearly all in halides, and a like calculation of neutral oxygen vacancies was 0.8 eV off. All those tests but the oxygen vacancies' had VASP's energies for the supercells, and not our DFT code's. The cells weren't relaxed again in our DFT code, which would usually change the energies only slightly. A capture's relaxation and emission peak are more sensitive to that."}, "notes": ["F₂ and N₂ are taken as no richer than at 1000 K and 1 bar, and all else is at 0 K.", "Each charge's spin was chosen in PBEsol, at a k-point that splits degenerate levels, so a higher one may be the true one. Only the nearest neighbours are listed, so longer bonds may be left out. HSE06 often makes so wide a gap too narrow, by a few tenths of an eV or, in the widest, by over 2 eV, so levels may lie further from one edge or both than is given, and one just inside the true gap may be missed. The edges' error also passes into the formation energies of charged states, and of those with a shallow or localised carrier.", "The remaining notes are on the crystal's structure and ground state.", "The gap in r²SCAN is typically 20 to 30% too narrow, by our tests."], "caution": "Some of these results are doubtful; see the notes after them.", "structure": {"origin_choice": 2, "cell": {"a": 10.644}, "sites": [["Sr", "32e", 0.2411, 0.2411, 0.2411], ["N", "16c", 0, 0, 0], ["F", "16d", 0.5, 0.5, 0.5]], "relaxed_in": "r²SCAN", "starting_structure": "a calculated one from the Open Quantum Materials Database"}, "values": {"host_band_gap_eV": 2.45, "stable_charges": [1, 0, -1], "further_charges_may_be_stable": true, "transition_levels": [{"charges": "+1/0", "above_valence_band_eV": 1.07, "below_conduction_band_eV": 1.38}, {"charges": "0/-1", "above_valence_band_eV": 1.96, "below_conduction_band_eV": 0.49}], "formation_energy_with_fermi_level_at_valence_band_top_eV": {"+1": 1.84, "0": 2.91, "-1": 4.87}, "formation_energy_with_fermi_level_in_mid_gap_eV": 2.91, "growth_for_these_energies": {"favours_the_defect": "most", "chemical_potentials_from_elements_at_0_K_eV": {"C": -0.6, "N": -1.53}, "in_equilibrium_with": ["solid SrF₂ from the Materials Project", "solid Sr₂N from the Materials Project", "solid SrCN₂ from the Materials Project"]}, "unpaired_electrons": {"+1": 2, "0": 1, "-1": 0}, "capture_of_a_carrier": {"charge_before": -1, "captures": "hole", "zero_phonon_line_eV": 1.96, "relaxation_energy_eV": 0.72, "mean_phonon_energy_meV": 34, "huang_rhys_factor": 21.3, "classical_barrier_to_nonradiative_capture_eV": 0.53, "emission_peak_if_radiative_eV": 1.24, "emission_width_at_300_K_eV": 0.49}}, "ground_state": {"method": "r²SCAN", "program": "our DFT code", "energy_above_hull_meV_per_atom": 0, "magnetic_order": "none"}, "notes_on_the_results": {"notes": ["Charges from +3 to −1 were calculated, in a supercell of 64 atoms whose images lie 10.6 Å apart. There, at one mean-value k-point, away from Γ, VASP relaxed 15 defect structures with PBEsol, and then, with r²SCAN, the best at each charge that the defect held. A relaxation stops, often at its first step in the second functional, once it is predicted to gain under 4 meV more in the first or 8 meV in the second, and that gain is counted. One that runs out of steps may have up to 50 meV left. The size correction (after Kumagai and Oba) uses a static permittivity of 21.", "Aligned by the mean electrostatic potential, HSE06's valence-band top lies 0.51 eV below r²SCAN's, and its conduction-band bottom 0.18 eV above r²SCAN's, whose gap is 1.76 eV with the supercell's settings. Unless it is said below, a deep level stays put while those edges move, so its depth changes by that edge's shift.", "The formation energies and levels are from single points in our DFT code with r²SCAN, at the same k-point, on the structures that VASP relaxed: the perfect cell's and the defect's at charges of +3, +2, +1, 0 and −1. The elements' energies are our DFT code's too, as the chemical potentials are. The structures, the spins, the orbitals that decide which states count and the relaxation that follows a capture are VASP's. So are r²SCAN's own gap and band edges above, and the energy by which the perfect crystal traps a carrier, which therefore compares only roughly with the energies here.", "At a charge of −1, it has 6 Sr at 2.60 Å, where N had 6 Sr at 2.57 Å. At a charge of 0, with one unpaired electron and 70% of the atoms' spin on one C, it has 6 Sr at 2.65 Å, where N had 6 Sr at 2.57 Å. At a charge of +1, with two unpaired electrons and 69% of the atoms' spin on one C, it has 6 Sr at 2.70 to 2.73 Å, where N had 6 Sr at 2.57 Å. At a charge of +2, with three unpaired electrons and 56% of the atoms' spin on one C, it has 6 Sr at 2.74 Å, where N had 6 Sr at 2.57 Å.", "At a charge of −1 the defect can capture a hole from the valence-band top, which frees 1.96 eV. The atoms then move, by 1.4 amu^½ Å in mass-weighted distance, and give 0.72 eV to phonons, so the emission peaks at 1.24 eV. Of that relaxation, 0.35 eV is the correction for the cell's size, mostly for the ions' polarisation beyond it. The motion and its forces are only those within the cell. By the forces that set off that motion, the phonons' mean energy is 34 meV, and so the Huang–Rhys factor is 21. That makes the band 0.37 eV wide at half its height in the cold, and 0.49 eV at 300 K. The two states' parabolas cross 0.53 eV up, which is the classical barrier to capture without light. Any error in HSE06's gap passes into these energies. Stiff modes rule the phonons' mean energy, so the Huang–Rhys factor is a lower bound. The hole is taken from its band's edge, though by this method it first traps itself in this crystal, by 0.45 eV, which would lower the zero-phonon line by as much. In our tests in GaN, this method's emission peaks were 0.15 to 0.9 eV too low.", "At a charge of +2, but for the move of the valence-band top to HSE06's, holes are bound hardly more deeply than in the perfect crystal, if at all, and may lie on the host. So that charge isn't counted. Whether a charge more positive than +1 is stable isn't known, since that turns on an energy that this method can't give.", "These numbers aren't settled, and are only for information. With the Fermi level at the valence-band top, the formation energy came out at 3.11 eV at a charge of +3 and 1.48 eV at +2. Counted from the valence-band top, the runs put the level (+2/+1) at 0.36 eV.", "Another form of this crystal is 2 meV per atom lower, so this one may be unstable to a distortion that this supercell can't hold."]}, "run_times": {"this_property": ["Our DFT code, r²SCAN single point, 7 runs: from 6 s (16 atoms, 3×3×3 k-mesh) to 59 s (64 atoms, 1 k-point) on 4 vCPUs, summing to 4.0 min.", "Our DFT code, HSE06 single point with band energies (16 atoms, 3×3×3 k-mesh, bands at 2 k-points): 37 s on 16 vCPUs (AMD EPYC).", "Our DFT code, r²SCAN single point with band energies (16 atoms, 4×4×4 k-mesh, bands at 4 k-points): 9 s on 4 vCPUs (AMD EPYC).", "Our DFT code, r²SCAN DFPT Γ-point phonons, permittivity and Born charges with their ground state (16 atoms, 4×4×4 k-mesh, further k-points of its own for the field's response): 23 s on 16 vCPUs (AMD EPYC).", "pydefect, finite-size charge corrections, 18 runs: 2 to 3 s each on 4 vCPUs, summing to 47 s.", "Its runs, timed or not, include those on the perfect crystal, and any on an element, but not those behind its hull of competing phases."]}}